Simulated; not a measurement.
{"formula": "Ti3TaO8", "space_group": "P1", "property": "refractive index and optical absorption", "method": {"name": "r²SCAN+U by independent particles, moved to HSE06's gap, without excitons, local fields, phonons or spin–orbit coupling", "program": "dft", "known_error": "We have no test on magnets, and in our tests on 54 other crystals with direct gaps over 1.2 eV, it missed the refractive index measured below the gap by 3% on average."}, "notes": ["In a magnet one shift for all transitions is crude, and those within an ion's own shell, which colour many such crystals, are missing.", "HSE06 can hold up moments and open a false gap in a compound that is really a metal, as many with one d electron or a mixed valence are.", "The onsets share the error of HSE06's gap. In our tests on seven magnetic oxides of Ti or V, HSE06's gap was 0.9 to 2.2 eV wider than the measured one.", "The remaining notes are on the crystal's structure and ground state.", "The crystal's structure is within 0.1 Å of space group P2.", "r²SCAN+U can choose the wrong magnetic order, or give one to a crystal that really has none.", "A U can give moments to a compound with one d electron that really has none, as it does the metal SrVO₃, and VO₂, whose ions really pair.", "With a U, an order of the d orbitals can distort a crystal far more than it really does."], "caution": "Some of these results are doubtful; see the notes after them.", "structure": {"cell": {"a": 4.62, "b": 5.01, "c": 5.576, "alpha": 90.47, "beta": 90.28, "gamma": 90.18}, "sites": [["Ti", "1a", 0, 0, 0], ["Ti", "1a", 0.0027, 0.4872, 0.6712], ["Ti", "1a", 0.4985, 0.498, 0.155], ["Ta", "1a", 0.5053, 0.9932, 0.5007], ["O", "1a", 0.2336, 0.6601, 0.9481], ["O", "1a", 0.2402, 0.1475, 0.7196], ["O", "1a", 0.2751, 0.1636, 0.2097], ["O", "1a", 0.2889, 0.6658, 0.4364], ["O", "1a", 0.7277, 0.3238, 0.4442], ["O", "1a", 0.7365, 0.8236, 0.206], ["O", "1a", 0.7732, 0.3174, 0.9574], ["O", "1a", 0.7787, 0.8385, 0.7122]], "relaxed_in": "r²SCAN+U (U = 1.4 eV on Ti)", "starting_structure": "a guess, made by putting other elements into another crystal's structure, and relaxing or resizing it with learned potentials"}, "values": {"refractive_index_at_long_wavelengths": 2.44, "electronic_permittivity": 5.94, "refractive_index_at_589_nm": 2.25, "refractive_index_at_589_nm_by_polarisation": {"at 46° from c": 2.09, "at 45° from b": 2.28, "at 45° from c": 2.37}, "birefringence_at_long_wavelengths": 0.137, "birefringence_at_589_nm": 0.28, "abbe_number": null, "onset_of_direct_absorption_at_1_per_μm_eV": 1.5, "onset_above_band_gap_eV": 0.01, "onset_of_direct_absorption_at_10_per_μm_eV": 1.65, "direct_absorption_at_589_nm_per_μm": 5.2, "efficiency_of_an_ideal_solar_cell_0.5_μm_thick_by_direct_absorption_percent": 29.9}, "ground_state": {"method": "r²SCAN+U", "program": "dft", "energy_above_hull_meV_per_atom": 11, "magnetic_order": "antiferromagnetic", "kind_of_order_is_decided_in_this_method": false}, "notes_on_the_results": {"notes": ["Every transition is moved up by 0.73 eV, which makes the least direct gap 1.50 eV, as in HSE06. That is also its band gap, to within 0.02 eV.", "The transition across r²SCAN+U's least direct gap is weak: its Kane energy 2|p|²/m is 0.01 eV, as a mean over polarisations. No transition at that point up to 3.0 eV higher has a mean Kane energy of 1 eV.", "The polarisations' onsets lie close together: their spread, from where one reaches 1 per μm to where all do, is 0.06 eV.", "Up to 9 eV, the mean ε₂, smoothed, has peaks of 2.8 at 1.7 eV, 0.64 at 3.4 eV and 7.5 at 5.4 eV.", "Light of 589 nm lies above the direct gap, so the index there is the real part of a complex one, which we haven't tested and which can change fast with the wavelength. The mean index rises by 0.0660 from 656 to 486 nm, for an Abbe number of 18.9, which doesn't count, since the crystal absorbs at or near those wavelengths.", "Sunlight (AM1.5G) offers 29.2 mA/cm² above the band gap of 1.49 eV, of which a film 500 nm thick on a mirror, with no reflection at its front, absorbs 27.3. With only the radiative loss of a perfect absorber with that gap, a film's efficiency would be 29.9%.", "The remaining notes are on the crystal's structure and ground state.", "The crystal's relaxation began in space group P2 with 12 atoms in the primitive cell, and didn't keep that symmetry.", "The magnetic order is undecided, since the lowest states are too close to rank with confidence.", "The gap depends on the order: in r²SCAN+U and on the same k-points, another state, with a net moment of 1.0 μB per formula unit, has a gap that is 0.16 eV narrower."]}, "run_times": {"this_property": ["HSE06 single point with band energies (24 atoms, 36 k-points, bands at 5 k-points, spin-polarised): 10 min on 16 vCPUs (AMD EPYC).", "r²SCAN+U single point with independent-particle optics, 2 runs (24 atoms, 160 k-points, spin-polarised): 3.4 min (1 k-point for the optics, 70 empty bands) and 61 min (102 empty bands) on 16 vCPUs.", "Together these used 20 vCPU-hours."]}}